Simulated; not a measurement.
{"formula": "Mo3Mn3Si2", "space_group": "R32", "property": "electric field gradients and quadrupole couplings", "method": {"name": "r²SCAN", "program": "dft", "known_error": "In our tests on 74 crystals, none a known magnet or with a U, 83 quadrupole couplings lay typically 10% from the measured ones, but small ones can be far off, and in four salts with nearly degenerate d orbitals Fe's Mössbauer splittings were mostly 1.6 to 3 times too large."}, "notes": ["The gradients are for atoms at rest. Vzz is the tensor's principal value of largest size. A coupling is the size of eQVzz/h, for the isotope's tabulated quadrupole moment Q (Stone, IAEA, INDC(NDS)-0833, 2021).", "The remaining notes are on the crystal's structure and ground state.", "r²SCAN can give a metal moments that are too large, or that the real one lacks, and can choose the wrong order."], "caution": "Some of these results are doubtful; see the notes after them.", "values": {"sites": {"Mo": {"Vzz_1e21_V_per_m2": 3.9, "asymmetry": 0.24, "isotope": "95Mo", "quadrupole_coupling_size_MHz": 2.07, "highest_NQR_line_MHz": 0.615}, "Mn": {"Vzz_1e21_V_per_m2": -2.09, "asymmetry": 0.6, "isotope": "55Mn", "quadrupole_coupling_size_MHz": 16.6, "highest_NQR_line_MHz": 4.7}, "Si": {"Vzz_1e21_V_per_m2": -0.33, "asymmetry": 0.21}}}, "structure": {"cell": {"a": 6.698, "c": 8.309}, "sites": [["Mo", "9d", 0.7522, 0, 0], ["Mn", "9e", 0.2509, 0, 0.5], ["Si", "6c", 0, 0, 0.2563]], "relaxed_in": "r²SCAN", "starting_structure": "a guess, made by putting other elements into another crystal's structure, and relaxing or resizing it with learned potentials"}, "ground_state": {"method": "r²SCAN", "program": "dft", "energy_above_hull_meV_per_atom": 140, "magnetic_order": "antiferromagnetic"}, "notes_on_the_results": {"notes": ["By Löwdin's projections, Mn's d orbitals hold 5.81 electrons, and dxy + dx²−y² − (dxz + dyz)/2 − dz² is −0.08, with z along the axis of Vzz. These counts move charge from anions to cations, so they compare only between sites with like neighbours, and to about 0.03 electron. A positive imbalance makes Vzz more positive, but uneven p orbitals, which aren't counted, often outweigh it.", "At Mo and Si, a coarser mesh of k-points may change the gradient by up to a quarter, or by 0.04 × 10²¹ V/m² where it is small.", "The gradients are those of the magnetic state, whose order, uneven filling of the orbitals or slight distortion can give a site a gradient or an asymmetry that the structure's symmetry forbids. Where it makes a site's atoms differ, the largest is given. Vzz runs from −2.09 to +1.84 at Mn and from +2.98 to +3.90 at Mo. An NQR line leaves out the hyperfine field of that order, which would split it.", "The remaining notes are on the crystal's structure and ground state.", "In its magnetic order, a distortion strains the crystal by up to 0.7% and shifts atoms by up to 0.03 Å, which is averaged out in the structure that is given."]}, "run_times": {"this_property": ["r²SCAN single point with electric field gradients, 2 runs (16 atoms, spin-polarised): 43 s (432 k-points) and 2.0 min (840 k-points) on 16 vCPUs (AMD EPYC).", "r²SCAN single point (16 atoms, 432 k-points, spin-polarised): 78 s on 16 vCPUs (AMD EPYC).", "Together these used 65 vCPU-minutes."]}}